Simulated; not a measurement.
{"formula": "C6H10O5", "space_group": "P2_1", "property": "Bader charges", "method": {"name": "r²SCAN+rVV10, with Bader's analysis of the density", "program": "our DFT code", "known_error": "In our tests on over 100 crystals, our DFT code's and VASP's mean charges of an element differed by 0.01 e in the median, and by about 0.3 e at most, in perchlorates, where our DFT code's match a calculation with all the electrons."}, "notes": ["Sites are numbered by element in the order of the structure's list, and are given only where an element's atoms differ by 0.05 e or more.", "A Bader charge is not an oxidation state: in a salt it's usually smaller, and in an alloy it also counts how the atoms share the space.", "Our own script averages the atoms' charges, and gives any maximum of the density on a bond between two like atoms of a non-metal or metalloid to those atoms.", "The remaining notes are on the crystal's structure and ground state.", "In a crystal of molecules, the gap in r²SCAN+rVV10 was typically 35 to 45% narrower than by G₀W₀ in our tests."], "values": {"mean_charges_e": {"C": 0.6, "H": 0.23, "O": -1.18}, "charges_of_unlike_sites_e": {"C1": 0.41, "C2": -0.01, "C3": 0.53, "C4": 0.52, "C5": 1.65, "C6": 0.5, "H1": 0.03, "H2": 0.04, "H3": 0.08, "H4": 0.64, "H5": 0.07, "H6": 0.07, "H7": 0.64, "H8": 0.04, "H9": 0.63, "H10": 0.08, "O1": -1.21, "O2": -1.18, "O3": -1.12, "O4": -1.23, "O5": -1.18}, "mean_basin_volumes_Å3": {"C": 6.6, "H": 4.7, "O": 15.9}}, "structure": {"cell": {"a": 6.112, "b": 8.651, "c": 6.364, "beta": 92.49}, "sites": [["C", "2a", 0.01, 0, 0.4472], ["C", "2a", 0.0343, 0.6029, 0.7429], ["C", "2a", 0.1221, 0.0793, 0.6324], ["C", "2a", 0.2382, 0.5323, 0.8475], ["C", "2a", 0.3502, 0.4587, 0.6602], ["C", "2a", 0.3881, 0.6431, 0.9717], ["H", "2a", 0.0199, 0.1743, 0.6865], ["H", "2a", 0.0704, 0.7201, 0.691], ["H", "2a", 0.1036, 0.107, 0.1544], ["H", "2a", 0.0365, 0.9494, 0.8714], ["H", "2a", 0.1025, 0.8973, 0.407], ["H", "2a", 0.276, 0.1279, 0.5813], ["H", "2a", 0.305, 0.3552, 0.0447], ["H", "2a", 0.2961, 0.6978, 0.0957], ["H", "2a", 0.3716, 0.8348, 0.8045], ["H", "2a", 0.4766, 0.0775, 0.9549], ["O", "2a", 0.1723, 0.976, 0.8009], ["O", "2a", 0.1739, 0.4073, 0.9787], ["O", "2a", 0.2071, 0.4472, 0.4945], ["O", "2a", 0.4658, 0.9092, 0.342], ["O", "2a", 0.4827, 0.7554, 0.8397]], "relaxed_in": "r²SCAN+rVV10", "starting_structure": "a measured one from the Crystallography Open Database"}, "ground_state": {"method": "r²SCAN+rVV10", "program": "our DFT code", "energy_above_hull_meV_per_atom": 202, "magnetic_order": "none"}, "notes_on_the_results": {"notes": ["The remaining notes are on the crystal's structure and ground state.", "Its volume ends 7% smaller than in the measured structure from which it began. The calculation leaves out thermal and zero-point expansion."]}, "run_times": {"this_property": ["Our DFT code, r²SCAN+rVV10 single point with Bader charges (42 atoms, 108 k-points): 25 s on 16 vCPUs (Intel Xeon)."]}}